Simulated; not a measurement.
{"formula": "K3NbSe4", "space_group": "Pnma", "property": "point defect", "of": {"defect": "Br on Se's site", "site": ["Se", "8d", 0.1657, 0.5698, 0.9479]}, "method": {"name": "HSE06 supercell at one k-point, with the atoms held where r²SCAN+rVV10 left them after a search in PBEsol, and corrected for its size", "program": "VASP 6.6.1, with our DFT code for the band gap and the permittivities, and pydefect 0.10.1 for the correction"}, "notes": ["Only the nearest neighbours are listed, so longer bonds may be left out.", "The remaining notes are on the crystal's structure and ground state.", "The gap in r²SCAN+rVV10 is typically 20 to 30% too narrow, by our tests."], "caution": "Some of these results are doubtful; see the notes after them.", "structure": {"cell": {"a": 9.597, "b": 11.005, "c": 9.659}, "sites": [["K", "4c", 0.1298, 0.25, 0.0886], ["K", "8d", 0.0562, 0.5457, 0.2923], ["Nb", "4c", 0.2122, 0.25, 0.5156], ["Se", "4c", 0.19, 0.25, 0.7624], ["Se", "4c", 0.4824, 0.25, 0.0848], ["Se", "8d", 0.1657, 0.5698, 0.9479]], "relaxed_in": "r²SCAN+rVV10", "starting_structure": "a calculated one from the Materials Project"}, "values": {"host_band_gap_eV": 2.66, "stable_charges": [1, 0], "further_charges_may_be_stable": true, "transition_levels": [{"charges": "+1/0", "above_valence_band_eV": 1.74, "below_conduction_band_eV": 0.92}]}, "ground_state": {"method": "r²SCAN+rVV10", "program": "our DFT code", "energy_above_hull_meV_per_atom": 0, "magnetic_order": "none"}, "notes_on_the_results": {"notes": ["Charges from +1 to −1 were calculated, in a supercell of 64 atoms whose images lie 13.6 Å apart. There, at one mean-value k-point, away from Γ, VASP relaxed twelve defect structures with PBEsol, and then, with r²SCAN+rVV10, the best at each charge that the defect held. A relaxation stops, often at its first step in the second functional, once it is predicted to gain under 4 meV more in the first or 8 meV in the second, and that gain is counted. One that runs out of steps may have up to 50 meV left. The size correction (after Kumagai and Oba) uses a static permittivity of 6.9 to 10.8 by axis. Of three sites it is on the one that is lowest at a charge of +1, by 0.04 and 0.11 eV in PBEsol. Its other charges were started only there, and on another site its levels may differ.", "VASP then ran HSE06 on three of the defect's structures and on the perfect cell, with the atoms held. Those are the states that were stable in r²SCAN or might become so, and the hybrid hasn't tested any other charge. The valence-band top is the perfect cell's highest level, moved by r²SCAN's step from its k-point to the true top, and the gap of 2.7 eV is HSE06's by our DFT code.", "As the Fermi level rises through the gap, the defect's charge goes from +1 to 0. (+1/0) lies 1.74 eV above the valence-band top and 0.92 eV below the conduction-band bottom. No negative state was found to be stable in the gap (though the crossing (0/−1) lies only 0.14 eV inside the conduction band).", "Counting from the valence-band top, the study from r²SCAN+rVV10's energies, in the same gap, has (+1/0) at 1.75 eV.", "At a charge of +1, it has 1 Nb at 2.50 Å and 1 K at 3.41 Å, where Se had 1 Nb at 2.39 Å and 1 K at 3.32 Å. At a charge of 0, with one unpaired electron and 90% of the atoms' spin on one Nb, it has 1 Nb at 2.57 Å and 2 K at 3.33 to 3.45 Å, where Se had 1 Nb at 2.39 Å and 2 K at 3.32 to 3.40 Å.", "At a charge of −1 the extra electrons spread widely from each of the search's usual starting structures that settled in PBEsol, whose conduction band lies too low. So three distorted starting structures were relaxed again at a k-point where that band lies 0.14 eV higher. None gave a settled structure with those electrons localised in the gap. A DX centre isn't ruled out.", "HSE06 often makes so wide a gap too narrow, by a few tenths of an eV or, in the widest, by over 2 eV, so levels may lie further from one edge or both than is given, and one just inside the true gap may be missed."], "on_the_method": {"known_error": "Twenty donors' levels were 0.13 eV from measured ones on average, but the eight deeper than 0.1 eV were 0.3 off and the worst 1.2."}}, "run_times": {"this_property": ["Our DFT code, r²SCAN single point (32 atoms, 8 k-points): 24 s on 4 vCPUs (AMD EPYC).", "Our DFT code, r²SCAN single point (32 atoms, 36 k-points): 13 s on 16 vCPUs (AMD EPYC).", "Our DFT code, r²SCAN single point with band energies, 2 runs (32 atoms): 9 s (3×3×3 k-mesh, bands at 4 k-points) and 27 s (8 k-points, bands at 46 k-points) on 16 vCPUs (AMD EPYC).", "Our DFT code, r²SCAN single point with band energies (32 atoms, 8 k-points, bands at 4 k-points): 27 s on 4 vCPUs (AMD EPYC).", "Our DFT code, HSE06 single point (32 atoms, 4 k-points): 3.0 min on 32 vCPUs (Intel Xeon).", "Our DFT code, r²SCAN DFPT Γ-point phonons, permittivity and Born charges with their ground state (32 atoms, 3×3×3 k-mesh, further k-points of its own for the field's response): 7.2 min on 16 vCPUs (Intel Xeon).", "pydefect, finite-size charge corrections, 14 runs: 2 to 3 s each on 4 vCPUs (AMD EPYC), summing to 38 s.", "Its runs, timed or not, include those on the perfect crystal, and the semilocal search for the defect's structures."]}}